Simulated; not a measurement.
{"formula": "CuAsTe3", "space_group": "Cmc2_1", "property": "band gap", "method": {"name": "HSE06, without phonons or spin–orbit coupling, but for the values that name the coupling", "program": "dft", "known_error": "In our tests on 80 compounds of Cu or Ag, HSE06 missed the measured gap by 0.35 eV on average, and was usually too narrow."}, "notes": ["HSE06's band edges were sought on its k-mesh, at points where the ground state's bands lie at or near their edges, and where its own levels pointed to a narrower gap. So a place that symmetry doesn't fix is usually taken from those bands, and is only rough.", "The change that spin–orbit coupling makes to the gap is from HSE06 made self-consistent with it.", "Coordinates of k are in the reciprocal axes of the conventional cell."], "caution": "Some of these results are doubtful; see the notes after them.", "values": {"band_gap_eV": 0.26, "gap_type": "indirect", "valence_top_at": "near k = (0.31, 1, 0)", "conduction_bottom_at": "Γ", "least_direct_gap_eV": 0.52, "least_direct_gap_at": "near k = (0.04, 0, 0)", "band_gap_with_spin_orbit_eV": 0.07, "least_direct_gap_with_spin_orbit_eV": 0.32}, "structure": {"cell": {"a": 4.219, "b": 18.825, "c": 7.006}, "sites": [["Cu", "4a", 0, 0.0549, 0], ["As", "4a", 0, 0.3378, 0.0384], ["Te", "4a", 0, 0.0695, 0.6388], ["Te", "4a", 0, 0.2683, 0.4022], ["Te", "4a", 0, 0.3881, 0.6333]], "relaxed_in": "r²SCAN+rVV10", "starting_structure": "a calculated one from the Alexandria database"}, "ground_state": {"method": "r²SCAN+rVV10", "program": "dft", "energy_above_hull_meV_per_atom": 56, "band_gap_eV": 0.09, "band_gap_with_spin_orbit_eV": 0.0, "magnetic_order": "none"}, "notes_on_the_results": {"notes": ["In so narrow a gap the coupling may have inverted the bands, which this calculation doesn't check."]}, "run_times": {"this_property": ["HSE06 single point with band energies, 8 runs (10 atoms): from 36 s (36 k-points, bands at 4 k-points) to 78 s (80 k-points, bands at 8 k-points) on 16 vCPUs (AMD EPYC), summing to 7.7 min.", "HSE06 single point, 2 runs (10 atoms): 24 s (36 k-points) and 42 s (80 k-points) on 16 vCPUs (AMD EPYC).", "HSE06+SOC single point with band energies, 3 runs (10 atoms, 36 k-points): from 2.3 min (bands at 1 k-point) to 3.6 min (bands at 6 k-points) on 32 vCPUs (AMD EPYC), summing to 9.3 min.", "Together these used 7.3 vCPU-hours."]}}